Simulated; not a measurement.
{"property": "core-level binding energies and their shifts (XPS)", "surface": "hydroxylated α-Al₂O₃(0001), with 15.3 bridging OH per nm²", "species": "What this step leaves on the surface.", "step": "First ligand exchange, on hydroxylated α-Al₂O₃(0001), with 15.3 bridging OH per nm²: SiH₂(NHtBu)₂ binds at O–H and loses NHtBu as tBuNH₂", "equation": "O–H* + SiH₂(NHtBu)₂ → O–SiH₂(NHtBu)* + tBuNH₂", "notation": "A star marks what is bound to the surface. NHtBu is tert-butylamido.", "molecules": ["SiH₂(NHtBu)₂, bis(tert-butylamino)silane (BTBAS)", "tBuNH₂, tert-butylamine"], "structure_from": "r²SCAN+rVV10 in our DFT code relaxed it, after a search with a learned potential. In that functional the step's energy is -1.05 eV, where a negative one is downhill. That doesn't show that the step occurs, and the product may have lower forms.", "series": ["Core levels after a step on several surfaces: SiH₂(NHtBu)₂ binds at X–H and loses NHtBu as tBuNH₂, changing the surface", "Core levels after a step on hydroxylated α-Al₂O₃(0001), with 15.3 bridging OH per nm²: SiH₂L₂ binds at O–H and loses L as HL, changing the ligand L", "Core levels after a step on hydroxylated α-Al₂O₃(0001), with 15.3 bridging OH per nm²: SiH₂(NHtBu)₂ loses one NHtBu after another, the first as it arrives from the gas, changing the number of ligands already lost"], "slab": "The slab was cut from the bulk crystal, with 4 Al–O₃–Al layers, of which the lowest is held. Each outer Al was replaced by three H. Its back is bare and relaxed. Here its cell has 49 Al, 84 O, 32 H, Si, 4 C and N in all, on 1.37 nm², which makes 0.73 of the added species per nm².", "definition": "A binding energy is the energy that takes one electron out of that atom's core shell, with the other electrons relaxed and the nuclei held, as in the main line of an X-ray photoelectron spectrum (XPS). It counts from the clean face's vacuum level, with the substrate's own lines held where they are on the clean face, as spectra are aligned in practice. A measured spectrum counts from the sample's Fermi level, and so lies several eV lower, so it's the distances between the lines here, the substrate's included, that compare with one. A shift is this line less the other, so that a positive one is a higher binding energy. Its initial-state part is the change in the depth of the shell's Kohn–Sham level without a hole, and its final-state part is the rest, which is negative where the hole is better screened. Satellites, multiplets and vibrations are left out.", "method": "Plane-wave PAW DFT in VASP 6.6.1, in r²SCAN, HSE06 and PBEsol, all on that one structure, with a cutoff of 450 eV, real-space projectors, Gaussian smearing of 0.05 eV, the Γ point, and the Coulomb kernel cut off across the vacuum. The PAW files are Al_GW, O, H, Si_GW, C and N_GW. Each energy is the difference of two self-consistent total energies, with and without the hole (ΔSCF). The hole is spherical and has no spin, and the rest of the core is frozen. The runs have no spin. The electron leaves the slab. Our own classical correction turns the thin slab, with a hole in every cell, into a thick solid with one hole. It treats the hole as a charge in a layered dielectric (after Komsa and Pasquarello, Phys. Rev. Lett. 110, 095505, 2013), whose permittivity is the slab's own answer to a field in r²SCAN. With a hole the bands' fillings are held, with few or no empty bands, so VASP's warnings of too few bands and of their order are expected. The energy is minimised until a step gains under 3 meV, or for at most 16 steps (twice, if those still gain over 30), in PBEsol from the ground state's orbitals, and then in each other functional from the last one's. That aims at the state which grows out of the ground state, though where the hole pulls an empty level down, electrons can drift into it. Charges are Bader's, from critic2, and count the hole's own. They're only a rough guide to a shift, since a hole makes its atom's basin swell, and the border between two atoms of one element moves easily. So a species' gain of Bader electrons overstates what the hole draws from the slab, most of all where its atom is bonded to the surface. A bond here is a distance within about 0.4 Å of the sum of two covalent radii. For H that is 0.3 Å, so a line's fragment may be named without an H that bridges to the surface.", "scale": "The calculation gives only differences, so each functional is made to match one measured line of each element, which no shift depends on: Si 2p3/2 at 107.1 eV in SiH4 gas (our estimate from the 107.3 eV that Ozaki et al., 2016 give for Si 2p, which we take for the doublet's centre); N 1s at 405.52 eV in NH3 gas (as given by Jana and Herbert, 2023); C 1s at 290.84 eV in CH4 gas (as given by Wang and Chong, 2025); O 1s at 539.9 eV in H2O gas (as given by Ozaki et al., 2016); Al 2p3/2 at 72.7 eV from the Fermi level in aluminium (as given by Preobrajenski et al., 2021), with HSE06 made to match r²SCAN on AlCl3 gas instead. ", "known_errors": "Our lab check was on OH, water and small molecules on oxides, half of them on TiO₂. r²SCAN missed 14 measured shifts between two lines of one element in one sample by 0.30 eV on average, or 11% of their mean size (HSE06 by 0.31 eV and PBEsol by 0.29 eV), and by 1.1 at most, and had the right sign in 14 of the 14 of 0.2 eV or more. It missed 4 distances between lines of unlike elements by 0.34 eV on average, or 0.16% (HSE06 by 0.26 eV and PBEsol by 0.53 eV), and by 0.5 at most. That met our own marks. It had no case like this one, with such a species on this sort of substrate, so these values' errors may be larger. The scale of Al is set in a metallic crystal, and carries over to other materials less well. On such scales r²SCAN's binding energies of gases were off from measurements by -0.1 to +0.1 eV for Sn, -1.2 to -0.3 eV for Ti, -1.1 to -0.3 eV for Cr, +0.3 to +0.4 eV for Fe and +0.2 to +0.9 eV for Co (at most 0.3%), and no other element was tested. A distance between such a line and another element's has that error too, and shifts between like compounds should be surer. On the molecules by which we chose the PAW files, r²SCAN's shifts differed on average from those of all-electron PySCF, whose whole core relaxes, by 0.18 eV for Si (7%; 6 molecules; 0.11 eV in the final-state part alone), 0.04 eV for N (1%; 8 molecules; 0.02 eV in the final-state part alone), 0.05 eV for C (1%; 10 molecules; 0.03 eV in the final-state part alone), 0.03 eV for O (2%; 8 molecules; 0.05 eV in the final-state part alone) and 0.15 eV for Al (6%; 6 molecules; 0.09 eV in the final-state part alone). In tests on a few insulators and semiconductors, a line moved by 0.03 eV on average and 0.16 at most with the holes twice as far apart, at the same coverage (21 holes, in PBEsol); by 0.03 eV on average and 0.10 at most with a thicker slab (9 holes, in PBEsol); by 0.01 eV on average and 0.08 at most with a finer k-mesh (15 holes, in PBEsol); by 0.03 eV on average and 0.13 at most with a cutoff of 600 eV and exact projectors (9 holes, in r²SCAN). Between our thin slabs of one compound, the distance of the substrate's own lines from each other varies by up to about 0.4 eV (0.7 in SrTiO₃). No shift of a surface species from a free molecule was checked against measurements, and such a one also has the error of the face's vacuum level. The lines are for this coverage, and include the field of the species in the other cells. In three PBEsol tests outside metals, a quarter of the coverage moved a line by 0.14 to 0.37 eV, or 14 to 27% of the species' change to the vacuum level. A line also depends on its structure: bonds 0.02 Å shorter moved one molecule's Hf 4f by 0.22 eV.", "substrate": {"about": "Its own lines are of a hole on one atom near the clean slab's middle, which is only 4 Å under its outermost atoms, moved by their initial-state shifts to the mean of that element's atoms there.", "binding_energy_eV": {"Al 2p3/2": {"r²SCAN": 77.52, "HSE06": 77.42, "PBEsol": 77.28}, "O 1s": {"r²SCAN": 534.24, "HSE06": 534.16, "PBEsol": 534.34}}, "standard_deviation_of_those_atoms'_levels_in_r²SCAN_eV": {"Al": 0.13, "O": 0.04}, "electronic_permittivity_in_the_slab's_middle_in_r²SCAN": 3.2, "change_of_the_vacuum_level_from_the_clean_face's_in_r²SCAN_eV": 0.06}, "lines": [{"line": "Si 2p3/2", "atom": "Si1", "which_is": "Si in C4H12NSi, bonded to 2 H and N, and to O of the surface", "atoms_like_it_with_itself": 1, "bond_lengths_ang": {"H": [1.48, 1.49], "N": [1.73], "surface O": [1.63]}, "height_over_the_clean_face's_outermost_heavy_atom_ang": 1.7, "binding_energy_eV": {"r²SCAN": 105.57, "HSE06": 105.59, "PBEsol": 105.47}, "shifts": [{"from": "free SiH2(NHtBu)2's Si bonded to 2 H and 2 N", "eV": {"r²SCAN": -0.7, "HSE06": -0.72, "PBEsol": -0.74}, "initial-state_part_in_r²SCAN_eV": 0.07, "final-state_part_in_r²SCAN_eV": -0.77}], "in_r²SCAN": {"bader_charge_without_and_with_the_hole_e": [2.92, 2.57], "species'_gain_of_bader_electrons_with_the_hole": 0.28, "correction_for_the_hole's_images_already_included_eV": 2.48}}, {"line": "N 1s", "atom": "N2", "which_is": "N in C4H12NSi, bonded to H, C and Si", "atoms_like_it_with_itself": 1, "bond_lengths_ang": {"H": [1.02], "C": [1.47], "Si": [1.73]}, "hydrogen_bonds": ["accepted from O, 1.76 Å from the H"], "height_over_the_clean_face's_outermost_heavy_atom_ang": 2.4, "binding_energy_eV": {"r²SCAN": 402.68, "HSE06": 402.69, "PBEsol": 402.78}, "shifts": [{"from": "free SiH2(NHtBu)2's N bonded to H, C and Si", "eV": {"r²SCAN": -0.88, "HSE06": -0.87, "PBEsol": -0.88}, "initial-state_part_in_r²SCAN_eV": -0.05, "final-state_part_in_r²SCAN_eV": -0.83}], "in_r²SCAN": {"bader_charge_without_and_with_the_hole_e": [-1.57, -1.38], "species'_gain_of_bader_electrons_with_the_hole": 0.14, "correction_for_the_hole's_images_already_included_eV": 2.56}}, {"line": "C 1s", "atom": "C3", "which_is": "C in C4H12NSi, bonded to N and 3 C", "atoms_like_it_with_itself": 1, "bond_lengths_ang": {"N": [1.47], "C": [1.53, 1.53, 1.53]}, "height_over_the_clean_face's_outermost_heavy_atom_ang": 3.5, "binding_energy_eV": {"r²SCAN": 290.69, "HSE06": 290.75, "PBEsol": 290.76}, "shifts": [{"from": "free SiH2(NHtBu)2's C bonded to N and 3 C", "eV": {"r²SCAN": -0.71, "HSE06": -0.71, "PBEsol": -0.75}, "initial-state_part_in_r²SCAN_eV": -0.05, "final-state_part_in_r²SCAN_eV": -0.66}], "in_r²SCAN": {"bader_charge_without_and_with_the_hole_e": [0.43, -0.68], "species'_gain_of_bader_electrons_with_the_hole": 0.09, "correction_for_the_hole's_images_already_included_eV": 2.71}}, {"line": "C 1s", "atom": "C4", "which_is": "C in C4H12NSi, bonded to 3 H and C", "atoms_like_it_with_itself": 3, "bond_lengths_ang": {"H": [1.09, 1.09, 1.09], "C": [1.53]}, "height_over_the_clean_face's_outermost_heavy_atom_ang": 4.8, "binding_energy_eV": {"r²SCAN": 289.47, "HSE06": 289.49, "PBEsol": 289.47}, "shifts": [{"from": "free SiH2(NHtBu)2's C bonded to 3 H and C", "eV": {"r²SCAN": -0.69, "HSE06": -0.68, "PBEsol": -0.71}, "initial-state_part_in_r²SCAN_eV": -0.11, "final-state_part_in_r²SCAN_eV": -0.58}], "in_r²SCAN": {"bader_charge_without_and_with_the_hole_e": [0.01, -1.08], "species'_gain_of_bader_electrons_with_the_hole": 0.09, "range_of_the_like_atoms'_initial-state_shifts_from_this_one_eV": [-0.08, 0.05], "correction_for_the_hole's_images_already_included_eV": 2.84}}, {"line": "O 1s", "atom": "O5", "which_is": "surface O bonded to 2 Al, and to Si of the species", "atoms_like_it_with_itself": 1, "bond_lengths_ang": {"Al": [1.84, 2.01], "species Si": [1.63]}, "hydrogen_bonds": ["accepted from O, 2.23 Å from the H"], "height_over_the_clean_face's_outermost_heavy_atom_ang": 0.1, "binding_energy_eV": {"r²SCAN": 535.17, "HSE06": 535.08, "PBEsol": 535.23}, "shifts": [{"from": "the substrate's own line", "eV": {"r²SCAN": 0.93, "HSE06": 0.92, "PBEsol": 0.89}, "initial-state_part_in_r²SCAN_eV": 0.63, "final-state_part_in_r²SCAN_eV": 0.3}], "in_r²SCAN": {"bader_charge_without_and_with_the_hole_e": [-1.64, -0.94], "correction_for_the_hole's_images_already_included_eV": 2.32}}], "agreement_of_the_functionals": {"shifts_whose_sign_they_agree_on": 5, "shifts_whose_sign_they_disagree_on": 0, "their_mean_span": "0.03 eV, or 4% of the shifts' mean size"}, "clean_face's_top_atoms'_binding_energies_in_r²SCAN_eV": ["O bonded to H and 2 Al, 0.0 Å deep: 535.89", "O bonded to 4 Al, 2.2 Å deep: 534.48"], "structure": {"about": "In Å, with z along the outward normal. The atoms with lines are numbered, and the rest of the species and the slab's nearest atoms follow.", "cell_ang": [[12.576, 0.0, 0.0], [-6.288, 10.891, 0.0], [0.0, 0.0, 23.0]], "atoms": ["Si1 0.00 0.00 0.00", "N2 -0.21 -1.59 0.65", "C3 -1.02 -2.06 1.79", "C4 -0.43 -1.57 3.11", "O5 -0.01 -0.04 -1.63", "H 1.28 0.58 0.50", "H -1.10 0.83 0.54", "C -2.46 -1.57 1.64", "C -1.00 -3.59 1.75", "H 0.60 -1.91 3.23", "H -0.43 -0.48 3.14", "H -1.01 -1.93 3.96", "H -2.52 -0.49 1.74", "H -2.86 -1.83 0.66", "H -3.08 -2.02 2.42", "H 0.03 -3.97 1.85", "H -1.40 -3.97 0.81", "H -1.58 -4.01 2.57", "H 0.62 -2.16 0.51", "H -0.82 -2.26 -0.87", "Al 1.07 1.06 -2.63", "Al 0.18 -1.56 -2.93", "H 2.77 0.78 -0.88", "H -1.76 2.42 -0.87", "H -2.23 0.15 -1.74", "H -3.24 -3.47 -0.92", "O 1.58 -2.08 -1.72", "H -1.29 -4.55 -1.71", "O 1.34 -0.39 -3.86", "O -1.00 -2.51 -1.80", "O 2.63 0.60 -1.81", "O 0.66 2.58 -1.72", "O -2.94 -0.51 -1.73", "H 2.32 -1.46 -1.71", "O -0.31 1.53 -3.87", "O -1.90 2.15 -1.78", "O -1.39 -1.08 -3.87", "O -3.66 -3.17 -1.74", "O -2.03 -5.17 -1.72", "H -5.32 -0.70 -0.88", "H 1.25 -5.03 -0.91", "Al -2.53 -2.04 -2.63", "H 1.42 3.19 -1.68"]}, "run_times": ["the ground state of a slab in VASP, in PBEsol and then r²SCAN and then HSE06, with its answer to a field (171 atoms): 2,027 s on 16 vCPUs (AMD EPYC).", "a core hole of a slab in VASP, in PBEsol and then r²SCAN and then HSE06, 5 runs (171 atoms): 850 to 1,799 s each on 16 vCPUs (AMD EPYC)."]}